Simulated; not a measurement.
{"title": "C in place of Ge, by its depth in Cl-covered Ge(001)-2×1", "sort": "surface segregation", "process": "epitaxy on Ge from the vapour, or its doping, pretreatment or contamination", "equation": "C (deep) + Ge (shallow) → C (shallow) + Ge (deep)", "surface": "Cl-covered Ge(001)-2×1: rows of dimers, four to a cell. Each dangling bond bears Cl.", "series": [{"series": "surface segregation, as the crystal changes (dopant: C; face: (001)-2×1; cover: Cl)", "what_changes": "the crystal", "here": "Ge, in a cell of four dimers"}, {"series": "surface segregation, as the dopant changes (crystal: Ge; face: (001)-2×1; cover: Cl; in a cell of four dimers)", "what_changes": "the dopant", "here": "C"}, {"series": "surface segregation, as the cover changes (dopant: C; crystal: Ge; face: (001)-2×1; in a cell of four dimers)", "what_changes": "the cover", "here": "Cl"}, {"series": "surface segregation, as the face changes (dopant: C; crystal: Ge; cover: Cl)", "what_changes": "the face", "here": "(001)-2×1, in a cell of four dimers"}], "method": {"slab": "The slab has 14 atomic layers, and was built at the bulk's r²SCAN+rVV10 lattice constants. Its lowest two layers are held, as is the underside's ending of H. The top's reconstruction and cover were chosen, and weren't tested against others. The dopant was relaxed from the lattice's sites. No other form, such as an interstitial, was searched for. For this record DFT relaxed all but the 32 held atoms of the slab's 136 (Ge₁₁₁CH₁₆Cl₈), in a periodic cell of 11.31 by 11.31 Å at 90° (1.28 nm²) that is 35 Å high.", "dft": "Plane-wave PAW DFT in our DFT code, with a cutoff of 510 eV (around which the plane waves fade out), a 2×2 mesh of k-points shifted from Γ by 0.5 and 0.5 of a step, Gaussian smearing of 0.02 eV and a dipole correction. Structures were converged on r²SCAN+rVV10's own forces, to 0.03 eV/Å unless a doubt says otherwise, by our optimiser, in which a learned potential only chooses the next point. Each energy is then a single point with a search for lower electronic states, magnetic ones included. The values in HSE06-D3(BJ), rev-vdW-DF2 and RPBE are such single points on r²SCAN+rVV10's structures, and not those methods' own minima or saddles. RPBE has no dispersion term, so can put a state that dispersion binds, as it does a large adsorbed molecule, far too high.", "search": "Each slab was relaxed by DFT from the built lattice, with no search for rebuilt forms, so a lower form may exist."}, "known_errors": ["This sort of step missed our check against measurements. Against 6 measured segregation enthalpies on Si(001) and Ge(001), r²SCAN+rVV10 was off by 0.29 eV on average (53% of their mean size), and too low in 4. On the same structures the error was 0.30 eV (53%) in HSE06-D3(BJ), 0.26 eV (47%) in rev-vdW-DF2, 0.28 eV (51%) in RPBE. Of 9 differences over 0.3 eV between those cases, r²SCAN+rVV10 had the right sign in 8, and was off by 0.39 eV (72%) on average. The references are all one laboratory's, from growth that may not have reached equilibrium, and no compound was checked.", "On our structures, mostly of non-metals, VASP's single points repeated 133 of r²SCAN+rVV10's barriers to 0.008 eV on average (1% of their mean size), and 159 reaction energies to 0.012 eV (1%). A finer k-mesh moved such values by under 0.01 eV on average (under 1%), and by 0.17 eV at most.", "Segregation energies can depend more on the k-mesh than that average, where the dopant gives a carrier. A dopant can also give its carrier to the surface's own states, and its energy then needn't have levelled off by the deep reference's layer.", "Energies are electronic ones, extrapolated to no smearing, with no zero-point, thermal or entropy terms and no spin–orbit coupling. They hold for this slab and coverage, and the slab's size wasn't varied for this case."], "values": [{"quantity": "segregation energy to the top atomic layer", "definition": "The neutral slab's energy with the C atom there, less that with it in the ninth atomic layer, so it's negative where the shallower site is favoured. There is one C atom to 128 Å² of the face, so neither state is the dilute bulk's. In a covered site the C atom starts bonded to that site's Cl.", "eV": {"r²SCAN+rVV10": 0.16, "HSE06-D3(BJ)": 0.11, "rev-vdW-DF2": 0.14, "RPBE": 0.14}, "agreement": "The slab's 3 methods with dispersion agree on the sign, and span 0.05 eV, or 31% of r²SCAN+rVV10's value. RPBE, without dispersion, has the same sign as r²SCAN+rVV10."}, {"quantity": "segregation energy to the second atomic layer", "definition": "As for the value before, at this site.", "eV": {"r²SCAN+rVV10": -0.45, "HSE06-D3(BJ)": -0.47, "rev-vdW-DF2": -0.43, "RPBE": -0.42}, "agreement": "The slab's 3 methods with dispersion agree on the sign, and span 0.04 eV, or 9% of r²SCAN+rVV10's value. RPBE, without dispersion, has the same sign as r²SCAN+rVV10."}, {"quantity": "segregation energy to the third atomic layer (between the dimer rows)", "definition": "As for the value before, at this site.", "eV": {"r²SCAN+rVV10": 0.38, "HSE06-D3(BJ)": 0.4, "rev-vdW-DF2": 0.3, "RPBE": 0.31}, "agreement": "The slab's 3 methods with dispersion agree on the sign, and span 0.10 eV, or 26% of r²SCAN+rVV10's value. RPBE, without dispersion, has the same sign as r²SCAN+rVV10."}, {"quantity": "segregation energy to the third atomic layer (under a dimer row)", "definition": "As for the value before, at this site.", "eV": {"r²SCAN+rVV10": -0.42, "HSE06-D3(BJ)": -0.46, "rev-vdW-DF2": -0.36, "RPBE": -0.34}, "agreement": "The slab's 3 methods with dispersion agree on the sign, and span 0.10 eV, or 24% of r²SCAN+rVV10's value. RPBE, without dispersion, has the same sign as r²SCAN+rVV10."}, {"quantity": "segregation energy to the fourth atomic layer (between the dimer rows)", "definition": "As for the value before, at this site.", "eV": {"r²SCAN+rVV10": 0.27, "HSE06-D3(BJ)": 0.3, "rev-vdW-DF2": 0.22, "RPBE": 0.23}, "agreement": "The slab's 3 methods with dispersion agree on the sign, and span 0.08 eV, or 30% of r²SCAN+rVV10's value. RPBE, without dispersion, has the same sign as r²SCAN+rVV10."}, {"quantity": "segregation energy to the fourth atomic layer (under a dimer row)", "definition": "As for the value before, at this site.", "eV": {"r²SCAN+rVV10": -0.35, "HSE06-D3(BJ)": -0.38, "rev-vdW-DF2": -0.31, "RPBE": -0.29}, "agreement": "The slab's 3 methods with dispersion agree on the sign, and span 0.07 eV, or 20% of r²SCAN+rVV10's value. RPBE, without dispersion, has the same sign as r²SCAN+rVV10."}, {"quantity": "segregation energy to the sixth atomic layer", "definition": "As for the value before, at this site.", "eV": {"r²SCAN+rVV10": -0.03, "HSE06-D3(BJ)": -0.03, "rev-vdW-DF2": -0.04, "RPBE": -0.03}, "agreement": "The slab's 3 methods with dispersion agree on the sign, and span 0.01 eV."}], "states": {"about": "All of these are r²SCAN+rVV10's, unless a key names another method. An atom's number is its place in the cell, and a bonded neighbour is any atom within about 1.3 times the sum of the covalent radii, which at a saddle can be a mere contact. Bader's charges are left out where their basins were doubtful, and on a slab with covalent bonds between like atoms, where their signs can mislead. Löwdin's are on another scale, and are too positive by the electrons that their orbitals miss, as their mean shows. A slab's gap and edges are those of the whole thin slab at its k-points, surface states and underside included, so they aren't the material's own. Those points omit Γ, so they can overstate even the slab's gap, and serve only to compare states. The dipole is the whole cell's, and is positive where its positive end is on top.", "each": [{"state": "C in the top atomic layer", "formula": "Ge₁₁₁CH₁₆Cl₈", "forms_relaxed_by_dft": 1, "bonded_neighbours_Å": {"C6": "Cl135 1.79, Ge12 2.05, Ge13 2.05, Ge8 2.12"}, "loewdin_charges_e": {"C6": -0.48, "mean of all atoms": 0.03}, "gap_eV": {"r²SCAN+rVV10": 0.91, "HSE06-D3(BJ)": 1.28}, "band_edges_from_the_vacuum_eV": {"r²SCAN+rVV10": {"highest_filled": -6.14, "lowest_empty": -5.23}, "HSE06-D3(BJ)": {"highest_filled": -6.36, "lowest_empty": -5.08}}, "dipole_e_Å": -1.0, "positions_Å": "C6 6.18 6.18 24.84; Ge8 7.67 7.67 25.06; Ge12 7.04 4.56 23.91; Ge13 4.56 7.04 23.91; Cl135 5.62 5.62 26.45"}, {"state": "C in the second atomic layer", "formula": "Ge₁₁₁CH₁₆Cl₈", "forms_relaxed_by_dft": 1, "bonded_neighbours_Å": {"C12": "Ge6 2.05, Ge4 2.05, Ge22 2.08, Ge20 2.09"}, "loewdin_charges_e": {"C12": -0.68, "mean of all atoms": 0.03}, "gap_eV": {"r²SCAN+rVV10": 0.89, "HSE06-D3(BJ)": 1.26}, "band_edges_from_the_vacuum_eV": {"r²SCAN+rVV10": {"highest_filled": -6.17, "lowest_empty": -5.28}, "HSE06-D3(BJ)": {"highest_filled": -6.4, "lowest_empty": -5.14}}, "dipole_e_Å": -1.04, "positions_Å": "Ge4 8.69 3.46 24.82; Ge6 6.29 5.86 24.82; C12 7.21 4.38 23.73; Ge20 5.90 3.07 22.78; Ge22 8.37 5.54 22.44"}, {"state": "C in the third atomic layer (between the dimer rows)", "formula": "Ge₁₁₁CH₁₆Cl₈", "forms_relaxed_by_dft": 1, "bonded_neighbours_Å": {"C20": "Ge27 2.11, Ge26 2.11, Ge9 2.11, Ge12 2.11"}, "loewdin_charges_e": {"C20": -0.6, "mean of all atoms": 0.03}, "gap_eV": {"r²SCAN+rVV10": 0.84, "HSE06-D3(BJ)": 1.21}, "band_edges_from_the_vacuum_eV": {"r²SCAN+rVV10": {"highest_filled": -6.21, "lowest_empty": -5.37}, "HSE06-D3(BJ)": {"highest_filled": -6.44, "lowest_empty": -5.23}}, "dipole_e_Å": -1.06, "positions_Å": "Ge9 4.39 1.56 23.66; Ge12 6.93 4.10 23.66; C20 5.66 2.83 22.55; Ge26 6.89 1.59 21.36; Ge27 4.42 4.06 21.36"}, {"state": "C in the third atomic layer (under a dimer row)", "formula": "Ge₁₁₁CH₁₆Cl₈", "forms_relaxed_by_dft": 1, "bonded_neighbours_Å": {"C22": "Ge28 2.06, Ge30 2.06, Ge14 2.08, Ge12 2.08"}, "loewdin_charges_e": {"C22": -0.65, "mean of all atoms": 0.03}, "gap_eV": {"r²SCAN+rVV10": 0.95, "HSE06-D3(BJ)": 1.32}, "band_edges_from_the_vacuum_eV": {"r²SCAN+rVV10": {"highest_filled": -6.17, "lowest_empty": -5.22}, "HSE06-D3(BJ)": {"highest_filled": -6.4, "lowest_empty": -5.07}}, "dipole_e_Å": -1.02, "positions_Å": "Ge12 7.33 4.50 23.61; Ge14 9.64 6.81 23.61; C22 8.49 5.66 22.32; Ge28 9.69 4.45 21.16; Ge30 7.28 6.87 21.16"}, {"state": "C in the fourth atomic layer (between the dimer rows)", "formula": "Ge₁₁₁CH₁₆Cl₈", "forms_relaxed_by_dft": 1, "bonded_neighbours_Å": {"C27": "Ge35 2.11, Ge38 2.11, Ge20 2.12, Ge21 2.12"}, "loewdin_charges_e": {"C27": -0.61, "mean of all atoms": 0.03}, "gap_eV": {"r²SCAN+rVV10": 0.83, "HSE06-D3(BJ)": 1.2}, "band_edges_from_the_vacuum_eV": {"r²SCAN+rVV10": {"highest_filled": -6.2, "lowest_empty": -5.37}, "HSE06-D3(BJ)": {"highest_filled": -6.42, "lowest_empty": -5.23}}, "dipole_e_Å": -1.05, "positions_Å": "Ge20 5.46 3.03 22.38; Ge21 3.03 5.46 22.38; C27 4.24 4.24 21.14; Ge35 3.05 3.05 19.86; Ge38 5.43 5.43 19.87"}, {"state": "C in the fourth atomic layer (under a dimer row)", "formula": "Ge₁₁₁CH₁₆Cl₈", "forms_relaxed_by_dft": 1, "bonded_neighbours_Å": {"C30": "Ge24 2.07, Ge22 2.07, Ge40 2.08, Ge38 2.08"}, "loewdin_charges_e": {"C30": -0.63, "mean of all atoms": 0.03}, "gap_eV": {"r²SCAN+rVV10": 0.94, "HSE06-D3(BJ)": 1.32}, "band_edges_from_the_vacuum_eV": {"r²SCAN+rVV10": {"highest_filled": -6.17, "lowest_empty": -5.23}, "HSE06-D3(BJ)": {"highest_filled": -6.4, "lowest_empty": -5.08}}, "dipole_e_Å": -1.03, "positions_Å": "Ge22 8.28 5.87 22.14; Ge24 5.87 8.28 22.14; C30 7.07 7.07 20.96; Ge38 5.84 5.84 19.84; Ge40 8.31 8.31 19.84"}, {"state": "C in the sixth atomic layer", "formula": "Ge₁₁₁CH₁₆Cl₈", "forms_relaxed_by_dft": 1, "bonded_neighbours_Å": {"C44": "Ge52 2.09, Ge36 2.10, Ge38 2.10, Ge54 2.11"}, "loewdin_charges_e": {"C44": -0.62, "mean of all atoms": 0.03}, "gap_eV": {"r²SCAN+rVV10": 0.93, "HSE06-D3(BJ)": 1.3}, "band_edges_from_the_vacuum_eV": {"r²SCAN+rVV10": {"highest_filled": -6.19, "lowest_empty": -5.26}, "HSE06-D3(BJ)": {"highest_filled": -6.42, "lowest_empty": -5.12}}, "dipole_e_Å": -1.04, "positions_Å": "Ge36 8.26 3.01 19.43; Ge38 5.83 5.43 19.43; C44 7.05 4.22 18.23; Ge52 5.85 3.03 17.01; Ge54 8.29 5.46 17.05"}, {"state": "C in the ninth atomic layer", "formula": "Ge₁₁₁CH₁₆Cl₈", "forms_relaxed_by_dft": 1, "bonded_neighbours_Å": {"C70": "Ge59 2.09, Ge77 2.10, Ge76 2.10, Ge62 2.10"}, "loewdin_charges_e": {"C70": -0.62, "mean of all atoms": 0.03}, "gap_eV": {"r²SCAN+rVV10": 0.92, "HSE06-D3(BJ)": 1.29}, "band_edges_from_the_vacuum_eV": {"r²SCAN+rVV10": {"highest_filled": -6.19, "lowest_empty": -5.27}, "HSE06-D3(BJ)": {"highest_filled": -6.42, "lowest_empty": -5.12}}, "dipole_e_Å": -1.03, "positions_Å": "Ge59 4.44 4.44 15.18; Ge62 6.87 6.87 15.21; C70 5.66 5.66 13.99; Ge76 6.88 4.44 12.79; Ge77 4.44 6.88 12.79"}]}, "run_times": ["r²SCAN+rVV10 relaxation in our DFT code, with the learned potential PET-MAD choosing the steps, 8 runs (136 atoms): 236 to 382 s each on 16 vCPUs (AMD EPYC).", "r²SCAN+rVV10 single point in our DFT code, with a search for lower electronic states, 8 runs (136 atoms): 405 to 903 s each on 16 vCPUs (AMD EPYC, Intel Xeon).", "rev-vdW-DF2 single point in our DFT code, with a search for lower electronic states, 8 runs (136 atoms): 378 to 461 s each on 16 vCPUs (AMD EPYC).", "RPBE single point in our DFT code, with a search for lower electronic states, 8 runs (136 atoms): 337 to 439 s each on 16 vCPUs (AMD EPYC, Intel Xeon).", "HSE06-D3(BJ) single point in our DFT code, with a search for lower electronic states, 8 runs (136 atoms): 40 to 48 s each on one H200."]}